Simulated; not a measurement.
{"formula": "Rb2LiMnBr5", "space_group": "Cmc2_1", "property": "effective masses", "method": {"name": "r²SCAN+U+rVV10 without spin–orbit coupling or phonons, as the bare bands' conductivity masses, averaged over each edge's carriers at 300 K", "program": "The DFT code and BoltzTraP2 26.3.1"}, "notes": ["A carrier's mass is the harmonic mean over directions.", "The distance to the next band is the least at one k-point, among the states within 0.1 eV of the edge.", "The masses are averaged over magnetic domains.", "The moments are held in their order, which a real crystal may have lost at 300 K. Another order, even of nearly the same energy, can halve or double a heavy mass.", "Values are capped at 50 mₑ. A heavier mass is only rough, and the interpolation's noise can make it far too light.", "These masses can depend strongly on the U, and with the same U two codes differed by a quarter in one of our tests. Real carriers in such a crystal may hop as small polarons, which are left out.", "The remaining notes are on the crystal's structure and ground state.", "In our tests on five chlorides and bromides, the gap in r²SCAN with a U was up to 1.5 eV too narrow.", "r²SCAN+U+rVV10 can choose the wrong magnetic order, or give one to a crystal that really has none."], "caution": "Some of these results are doubtful; see the notes after them.", "structure": {"cell": {"a": 4.221, "b": 19.412, "c": 13.55}, "sites": [["Rb", "4a", 0, 0.1103, 0], ["Rb", "4a", 0, 0.1303, 0.3795], ["Li", "4a", 0, 0.4342, 0.2421], ["Mn", "4a", 0, 0.2085, 0.6671], ["Br", "4a", 0, 0.0709, 0.6419], ["Br", "4a", 0, 0.284, 0.0357], ["Br", "4a", 0, 0.3069, 0.3048], ["Br", "4a", 0, 0.3416, 0.6864], ["Br", "4a", 0, 0.4994, 0.3944]], "relaxed_in": "r²SCAN+U+rVV10 (U = 1.7 eV on Mn)", "starting_structure": "a calculated one from the Alexandria database"}, "values": {"electron_mass_mₑ": 0.73, "electron_masses_by_direction_mₑ": {"along a": 0.46, "along b": 0.9, "along c": 1.2}, "electron_density_of_states_mass_mₑ": 0.69, "effective_density_of_conduction_states_at_300_K_per_cm3": 1.4e+19, "distance_to_the_next_conduction_band_of_its_spin_eV": 0.04, "hole_mass_mₑ": 6.5, "hole_masses_by_direction_mₑ": {"along a": 3.0, "along b": 9.3, "along c": "over 50"}, "hole_density_of_states_mass_mₑ": 6.1, "effective_density_of_valence_states_at_300_K_per_cm3": 3.8e+20, "distance_to_the_next_valence_band_of_its_spin_eV": 0.0}, "ground_state": {"method": "r²SCAN+U+rVV10", "program": "dft", "energy_above_hull_meV_per_atom": 21, "magnetic_order": "antiferromagnetic"}, "notes_on_the_results": {"notes": ["Holes: 2.97 mₑ along a, 9.27 along b and 55 along c, with a harmonic mean of 6.48. Their density-of-states mass, with all bands and valleys, is 6.10 mₑ. At the edge's own wavevector, the next band of its spin lies 0.02 eV lower. Among the states within 0.1 eV of the edge, that vertical distance falls to zero.", "The magnetic cell is twice as large as the crystal's primitive cell. That folds the bands, so the next band can be the same one, brought from another wavevector."], "on_the_method": {"known_error": "We have no test on magnets or on bands as narrow as its holes', whose masses depend strongly on the functional and the U, and whose real carriers often hop as small polarons."}}, "run_times": {"this_property": ["r²SCAN+U+rVV10 single point with band energies, 8 runs (36 atoms, 40 k-points, spin-polarised): from 30 s (bands at 5 k-points) to 15 min (bands at 160 k-points) on 16 vCPUs, summing to 63 min.", "BoltzTraP2, band interpolation and Boltzmann transport (36 atoms, 24 bands, 275 irreducible k-points): 11 s on 4 vCPUs (AMD EPYC).", "Together these used 17 vCPU-hours."]}}